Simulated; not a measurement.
{"formula": "Pb3Po2Br2", "space_group": "C2/m", "property": "spin–orbit splittings at the band edges", "method": {"name": "r²SCAN with spin–orbit coupling", "program": "dft", "known_error": "In our tests on 11 semiconductors with no atom heavier than tellurium, r²SCAN's split-off energies were typically 5% under the measured ones (in Carrier and Wei, arXiv:cond-mat/0403409), while its gaps are usually too narrow, and its spin splittings have had only one test against measurement (Sakano et al., arXiv:1205.3005)."}, "notes": ["The bands, and so the gap, were made self-consistent with spin–orbit coupling, with no atom moved.", "The remaining notes are on the crystal's structure and ground state.", "Nearly all the compounds of Po from which the hull is built are copies of like elements' compounds, so a missing competing phase is likelier than usual.", "Without spin–orbit coupling, the gap in r²SCAN+rVV10 of a compound of Pb, Bi or Po can be far wider than the real one, as it is in PbTe and Bi₂Te₃.", "With spin–orbit coupling a gap in r²SCAN+rVV10 is usually too narrow, so it needn't be nearer the real one than the gap without."], "values": {"r²SCAN_gap_without_the_coupling_eV": 0.98, "r²SCAN_gap_with_the_coupling_eV": 0.0}, "structure": {"cell": {"a": 15.042, "b": 4.621, "c": 7.555, "beta": 101.52}, "sites": [["Pb", "2a", 0, 0, 0], ["Pb", "4i", 0.2599, 0, 0.7729], ["Po", "4i", 0.3831, 0, 0.1674], ["Br", "4i", 0.126, 0, 0.3649]], "relaxed_in": "r²SCAN+rVV10", "starting_structure": "a guess, made by putting other elements into another crystal's structure, with its cell estimated from like compounds, by learned potentials and a fit to DFT's volumes"}, "ground_state": {"method": "r²SCAN+rVV10", "program": "dft", "energy_above_hull_meV_per_atom": 47, "magnetic_order": "none"}, "notes_on_the_results": {"notes": ["With the coupling any gap is under 0.05 eV in this functional, so there are no band edges to tell of.", "HSE06 with the coupling keeps a gap, of 0.07 eV."]}, "run_times": {"this_property": ["r²SCAN single point, 2 runs (7 atoms): 10 s (36 k-points) and 32 s (160 k-points) on 4 vCPUs (Intel Xeon).", "r²SCAN single point with band energies, 5 runs (7 atoms, 36 k-points): from 14 s (bands at 10 k-points) to 39 s (bands at 101 k-points) on 4 vCPUs (Intel Xeon), summing to 2.0 min.", "r²SCAN+SOC single point with band energies (7 atoms, 36 k-points, with a search for the band edges over many further k-points): 3.0 min on 16 vCPUs (Intel Xeon).", "Together these used 58 vCPU-minutes."]}}